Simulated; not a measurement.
{"material": "amorphous SiO₂/largely crystalline HfO₂ with an oxide layer of 50% Ac and 50% Zr", "family": "dipole layers between amorphous silica and largely crystalline hafnia", "design": {"dopant": "Zr", "codopant": "Ac", "share": 50}, "added_cations_1e14_per_cm2": {"Ac": 3.63, "Zr": 3.63}, "method": "Learned potentials made this structure. NEP89 quenched the two films, and PET-MAD relaxed them, and then, with every mass set to 25 u, melted the middle of the stack at 5000 K, held it at 3200 K for 4.5 ps, cooled it to 1400 K in 9 ps and then to 100 K, and relaxed it. r²SCAN at 500 eV (PAW, Γ point, dipole correction) then relaxed it for up to 12 steps, towards 0.12 eV/Å. Atoms tagged 0 stayed where the potentials put them, and those tagged 2 moved as one body. The undoped stacks' and crystalline oxides' values were calculated beforehand in the DFT code, with the same PAW files. A threshold shift is the vacuum step of a blank, which is the same stack with a layer of HfO₂, less this stack's.", "check_against_measurements": "This method missed its check: for six elements, differences between mean shifts were 0.32 V off, where 0.25 was allowed and predicting no change gives 0.44. That supports a large change's direction, and not its size. The other quantities are unchecked. No measured shift was compared for Ac. No measured shift was compared for Zr.", "limits": "There is no silicon channel, gate metal or fixed charge, and the layer was put at the interface by hand. The potentials have no explicit long-range electrostatics. PET-MAD's energies favour large dipoles more than r²SCAN's do, so it probably exaggerates differences between layers. The slab's free faces can set its gap. The melt's height is fixed by an assumed volume for each oxide, which the added thickness mostly repeats.", "note": "This is one small glass. Its step scatters from glass to glass by 0.6 to 1.2 V, depending on the layer, so only the mean of many is a prediction. A state's shares are as the DFT code divides it among the atoms, and another division would give other shares.", "zero_of_the_shifts": "The blank only adds HfO₂ to HfO₂, which should shift nothing, yet its vacuum step lies 0.26 ± 0.05 V from that of the stack with no layer, for an unknown cause. So the zero of these shifts is unsure by about that much, and those from the blank were mostly more negative than the measured ones.", "threshold_shift_of_all_cells_V": {"mean": -0.488, "standard_error": 0.071, "cells": 126, "mean_from_the_stack_with_no_layer": -0.225}, "r2SCAN": {"vacuum_step_hafnia_less_silica_eV": -1.936, "slab_gap_eV": 3.868, "highest_filled_state_shares": {"O": 0.95, "Si": 0.04, "Hf": 0.0, "Zr": 0.0, "Ac": 0.01}, "lowest_empty_state_shares": {"O": 0.4, "Si": 0.0, "Hf": 0.6, "Zr": 0.0, "Ac": 0.0}, "threshold_shift_V": 0.646, "largest_force_left_eV_per_angstrom": 0.496, "dopants": {"Ac": {"effective_coordination_number": 5.56, "oxygen_bond_angstrom": 2.539, "share_of_its_oxygens_on_Si": 0.61, "share_of_its_oxygens_on_Hf": 0.11}, "Zr": {"effective_coordination_number": 4.36, "oxygen_bond_angstrom": 2.025, "share_of_its_oxygens_on_Si": 0.12, "share_of_its_oxygens_on_Hf": 0.5}}, "Si_O_Si_bridges": 44, "oxygens_on_one_Si": 8, "O_O_bonds": 0}, "structure_from_the_learned_potentials": {"cell_angstrom": [10.5, 10.5, 30.0], "elements": "O O O Si O Si Si Si Si O O O Si O O Si O O Si O Si O O Si O Si O Si O Si O O O O O Si O O Si O Si O O O O O O Si O O O O O O O Si O Si Si Si Si O Si O O O O O Si O O O O Hf O Hf Hf O O O O O O O O O Hf Hf O O O Hf O Hf O O O O Hf O Hf O O O Hf O Hf Hf O O O O Hf Hf Hf O Hf Hf O Hf O O O Hf Hf Hf O O O Hf O Hf O O O O O O O O Hf O O O O O O O Zr Ac O O O O Ac O O Zr O O O Zr Ac O Ac Zr", "tags": "1010011110010111110000110000100011111101010100100001000111101011010101002212212212222111212111222221221121112122122111121111221212211121211112221111111111111111111111", "positions_angstrom": [[2.467, 5.025, 10.563], [8.64, 5.703, 7.758], [2.198, 9.772, 9.361], [5.654, 4.928, 6.948], [6.681, 10.021, 9.058], [6.176, 1.03, 9.327], [10.304, 3.246, 11.512], [2.346, 6.222, 11.662], [1.399, 4.689, 9.409], [6.353, 4.644, 8.395], [8.553, 8.902, 7.64], [1.155, 2.842, 12.324], [1.719, 0.686, 8.739], [9.66, 1.822, 11.293], [6.158, 6.478, 10.912], [8.466, 0.835, 10.957], [5.016, 1.072, 10.46], [1.933, 0.208, 12.407], [2.967, 1.622, 6.17], [2.766, 3.223, 5.859], [8.082, 9.222, 9.137], [2.188, 3.916, 8.228], [8.064, 7.771, 9.84], [2.041, 1.601, 11.671], [8.873, 7.211, 5.611], [7.969, 4.474, 8.605], [9.904, 9.843, 5.599], [2.728, 4.519, 6.813], [9.41, 4.101, 12.514], [0.227, 0.651, 6.14], [0.451, 7.987, 6.981], [4.494, 1.259, 5.677], [7.027, 4.985, 13.278], [9.076, 10.172, 9.981], [8.174, 4.994, 10.13], [2.796, 8.314, 9.63], [1.674, 1.616, 10.076], [5.522, 8.249, 12.796], [8.563, 2.838, 6.217], [5.995, 2.768, 12.367], [8.208, 5.837, 6.188], [7.442, 1.75, 10.04], [2.876, 1.287, 7.764], [8.487, 4.817, 17.053], [8.455, 3.114, 7.831], [5.592, 3.574, 6.083], [1.512, 5.766, 12.927], [9.53, 8.482, 6.427], [0.432, 0.506, 7.756], [6.58, 5.996, 6.14], [1.726, 0.815, 5.478], [1.929, 7.586, 10.832], [4.114, 5.325, 7.074], [0.811, 6.047, 8.767], [7.326, 1.817, 5.802], [7.754, 6.474, 10.709], [5.023, 0.482, 13.158], [4.936, 1.6, 12.001], [5.016, 7.456, 11.483], [1.43, 6.865, 7.515], [6.297, 3.572, 13.739], [1.761, 5.754, 6.364], [8.628, 5.343, 13.131], [0.143, 3.935, 10.093], [8.563, 4.352, 5.532], [3.888, 6.475, 12.151], [5.712, 1.647, 7.916], [4.309, 8.317, 10.277], [5.797, 2.002, 6.345], [8.572, 6.609, 12.128], [2.737, 7.598, 8.145], [9.898, 2.016, 5.836], [8.142, 3.098, 22.709], [9.616, 10.098, 24.093], [3.938, 10.324, 18.887], [9.618, 3.098, 24.093], [1.779, 8.347, 22.99], [6.74, 8.349, 20.909], [0.412, 4.846, 24.461], [2.892, 6.597, 22.706], [0.391, 3.338, 15.263], [5.613, 6.599, 22.512], [8.471, 1.349, 24.522], [3.22, 4.848, 24.52], [8.14, 6.601, 22.709], [7.837, 7.896, 15.753], [5.462, 3.037, 20.368], [2.75, 8.459, 19.243], [0.411, 8.348, 24.464], [8.924, 1.856, 17.061], [5.612, 10.098, 22.512], [5.352, 10.145, 20.468], [4.0, 2.954, 18.826], [0.166, 6.692, 20.29], [0.365, 3.097, 22.505], [5.66, 1.347, 24.468], [2.894, 3.098, 22.705], [8.471, 8.35, 24.522], [4.366, 3.096, 24.096], [4.159, 1.385, 20.816], [7.029, 1.349, 22.997], [3.218, 1.348, 24.519], [9.458, 8.358, 20.613], [4.27, 4.74, 20.565], [7.031, 4.849, 22.995], [9.13, 6.854, 18.516], [5.239, 6.552, 20.412], [2.704, 1.404, 19.4], [0.363, 10.096, 22.506], [6.954, 3.139, 18.859], [0.363, 6.598, 22.507], [8.472, 4.85, 24.521], [7.837, 4.991, 19.012], [7.027, 8.349, 22.999], [1.781, 4.846, 22.99], [1.382, 1.384, 20.933], [2.83, 4.68, 19.037], [7.901, 8.358, 19.27], [1.434, 3.024, 18.934], [4.363, 10.097, 24.096], [1.489, 8.263, 20.867], [6.759, 4.862, 20.822], [1.503, 4.956, 20.728], [0.132, 3.131, 20.442], [1.78, 1.348, 22.989], [9.616, 6.598, 24.093], [8.992, 10.002, 18.758], [5.66, 4.847, 24.466], [5.322, 9.088, 15.391], [4.364, 6.596, 24.096], [5.615, 3.097, 22.511], [7.703, 1.14, 18.452], [9.432, 1.598, 20.042], [1.432, 10.188, 19.034], [3.218, 8.348, 24.518], [4.233, 8.393, 20.618], [0.411, 1.349, 24.461], [6.721, 1.249, 20.66], [3.774, 6.562, 18.928], [6.412, 0.864, 16.812], [10.409, 10.24, 20.313], [2.891, 10.098, 22.706], [8.14, 10.099, 22.709], [5.659, 8.348, 24.471], [1.336, 6.914, 18.677], [9.098, 5.51, 14.651], [3.472, 2.309, 12.072], [6.606, 6.627, 18.868], [9.233, 6.731, 16.356], [3.218, 9.511, 13.942], [7.839, 0.223, 12.279], [3.434, 0.563, 15.752], [5.006, 4.124, 14.514], [0.534, 7.321, 15.88], [7.09, 0.021, 14.437], [3.392, 6.826, 14.978], [7.436, 2.725, 14.567], [2.301, 6.86, 16.637], [3.203, 8.566, 17.21], [6.459, 9.783, 18.771], [2.574, 4.903, 16.998], [9.074, 3.316, 15.782], [2.408, 4.096, 14.375], [9.497, 4.811, 20.124], [5.725, 6.751, 14.762], [4.712, 10.239, 16.917]]}, "structure_after_r2SCAN": {"cell_angstrom": [10.5, 10.5, 30.0], "elements": "O O O Si O Si Si Si Si O O O Si O O Si O O Si O Si O O Si O Si O Si O Si O O O O O Si O O Si O Si O O O O O O Si O O O O O O O Si O Si Si Si Si O Si O O O O O Si O O O O Hf O Hf Hf O O O O O O O O O Hf Hf O O O Hf O Hf O O O O Hf O Hf O O O Hf O Hf Hf O O O O Hf Hf Hf O Hf Hf O Hf O O O Hf Hf Hf O O O Hf O Hf O O O O O O O O Hf O O O O O O O Zr Ac O O O O Ac O O Zr O O O Zr Ac O Ac Zr", "tags": "1010011110010111110000110000100011111101010100100001000111101011010101002212212212222111212111222221221121112122122111121111221212211121211112221111111111111111111111", "positions_angstrom": [[2.55, 5.033, 10.532], [8.64, 5.703, 7.758], [2.184, 9.772, 9.398], [5.654, 4.928, 6.948], [6.681, 10.021, 9.058], [6.158, 1.029, 9.316], [10.206, 3.334, 11.525], [2.411, 6.13, 11.733], [1.432, 4.71, 9.425], [6.353, 4.644, 8.395], [8.553, 8.902, 7.64], [1.03, 2.872, 12.342], [1.719, 0.686, 8.739], [9.62, 1.914, 11.167], [6.165, 6.531, 10.881], [8.456, 0.877, 10.901], [4.952, 1.127, 10.387], [1.588, 0.258, 12.251], [2.967, 1.622, 6.17], [2.766, 3.223, 5.859], [8.082, 9.222, 9.137], [2.188, 3.916, 8.228], [8.104, 7.779, 9.837], [1.863, 1.654, 11.593], [8.873, 7.211, 5.611], [7.969, 4.474, 8.605], [9.904, 9.843, 5.599], [2.728, 4.519, 6.813], [9.252, 4.099, 12.552], [0.227, 0.651, 6.14], [0.451, 7.987, 6.981], [4.494, 1.259, 5.677], [6.925, 5.072, 13.356], [9.076, 10.202, 9.947], [8.162, 5.002, 10.13], [2.774, 8.292, 9.658], [1.604, 1.698, 9.993], [5.524, 8.309, 12.799], [8.563, 2.838, 6.217], [5.82, 2.875, 12.329], [8.208, 5.837, 6.188], [7.402, 1.779, 10.013], [2.876, 1.287, 7.764], [7.613, 5.325, 16.69], [8.455, 3.114, 7.831], [5.592, 3.574, 6.083], [1.606, 5.578, 12.969], [9.53, 8.482, 6.427], [0.432, 0.506, 7.756], [6.58, 5.996, 6.14], [1.726, 0.815, 5.478], [1.972, 7.533, 10.902], [4.114, 5.325, 7.074], [0.811, 6.047, 8.767], [7.326, 1.817, 5.802], [7.759, 6.49, 10.696], [4.899, 0.501, 13.001], [4.816, 1.672, 11.909], [5.033, 7.495, 11.491], [1.43, 6.865, 7.515], [6.117, 3.655, 13.719], [1.761, 5.754, 6.364], [8.538, 5.397, 13.151], [0.15, 4.054, 10.158], [8.563, 4.352, 5.532], [3.957, 6.47, 12.191], [5.712, 1.647, 7.916], [4.294, 8.337, 10.295], [5.797, 2.002, 6.345], [8.551, 6.633, 12.125], [2.737, 7.598, 8.145], [9.898, 2.016, 5.836], [7.023, 3.584, 22.286], [8.497, 10.583, 23.671], [2.952, 10.875, 18.422], [8.498, 3.583, 23.671], [0.659, 8.833, 22.568], [5.64, 8.785, 20.489], [-0.708, 5.331, 24.038], [1.772, 7.083, 22.283], [-0.074, 3.063, 15.357], [4.493, 7.085, 22.089], [7.351, 1.834, 24.099], [2.1, 5.333, 24.097], [7.021, 7.086, 22.287], [7.438, 8.119, 15.419], [4.348, 3.574, 19.953], [1.701, 8.975, 18.692], [-0.708, 8.834, 24.041], [8.314, 2.808, 17.601], [4.492, 10.583, 22.09], [4.254, 10.629, 20.051], [2.945, 3.463, 18.417], [-0.869, 7.122, 19.891], [-0.754, 3.582, 22.083], [4.541, 1.832, 24.046], [1.775, 3.583, 22.282], [7.352, 8.835, 24.1], [3.246, 3.582, 23.673], [3.079, 1.88, 20.407], [5.91, 1.834, 22.575], [2.099, 1.834, 24.096], [8.362, 8.804, 20.297], [3.16, 5.288, 20.152], [5.911, 5.334, 22.573], [8.22, 7.332, 18.242], [4.214, 7.056, 19.936], [1.665, 1.902, 18.951], [-0.757, 10.582, 22.084], [5.83, 3.667, 18.506], [-0.756, 7.084, 22.084], [7.353, 5.336, 24.098], [6.824, 5.431, 18.57], [5.908, 8.834, 22.576], [0.662, 5.331, 22.568], [0.358, 1.845, 20.5], [1.736, 5.21, 18.655], [6.897, 8.821, 18.896], [0.382, 3.534, 18.547], [3.243, 10.582, 23.674], [0.382, 8.779, 20.385], [5.654, 5.396, 20.41], [0.4, 5.422, 20.368], [-0.993, 3.51, 19.996], [0.66, 1.833, 22.567], [8.497, 7.084, 23.67], [8.012, 10.457, 18.388], [4.541, 5.332, 24.043], [4.872, 9.391, 15.418], [3.244, 7.082, 23.673], [4.496, 3.582, 22.089], [6.794, 1.705, 18.339], [8.339, 1.88, 20.075], [0.421, 10.663, 18.578], [2.099, 8.833, 24.095], [3.13, 8.874, 20.113], [-0.708, 1.834, 24.038], [5.633, 1.755, 20.254], [2.841, 7.028, 18.347], [5.881, 1.354, 16.575], [9.424, 10.603, 19.947], [1.771, 10.583, 22.284], [7.02, 10.584, 22.287], [4.54, 8.833, 24.048], [0.377, 7.196, 18.27], [9.091, 5.601, 14.65], [3.317, 2.281, 12.005], [5.637, 7.102, 18.409], [8.822, 7.08, 16.18], [2.968, 9.613, 13.701], [7.826, 0.27, 12.219], [3.026, 1.204, 15.317], [4.815, 4.197, 14.495], [0.005, 7.836, 15.508], [6.868, -0.055, 14.274], [3.054, 7.32, 14.736], [7.239, 2.78, 14.549], [1.763, 7.228, 16.166], [2.293, 9.111, 16.758], [5.437, 10.246, 18.446], [1.74, 5.248, 16.6], [8.672, 3.6, 15.78], [2.159, 3.612, 14.555], [8.415, 5.218, 19.752], [5.341, 6.779, 14.735], [4.148, 10.761, 16.621]]}, "run_times": ["melt and quench of 2 cells with the learned potential PET-MAD, 64 runs (166 atoms): 3,029 to 5,940 s each on 4 vCPUs (AMD EPYC, Intel Xeon).", "r²SCAN relaxation, 128 runs (166 atoms): 300 to 3,095 s each on 16 vCPUs (AMD EPYC, Intel Xeon).", "HSE06 single point, 4 runs (166 atoms): 790 to 1,558 s each on 16 vCPUs (AMD EPYC, Intel Xeon)."]}